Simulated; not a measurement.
{"formula": "Lu2Si2O7", "space_group": "C2/m", "property": "barrier to an ion's migration", "of": {"ion": "Lu", "charge": 3, "mechanism": "vacancy", "path": "the easiest"}, "method": {"name": "r²SCAN in a supercell, on paths from nudged elastic bands in the learned potential PET-MAD", "program": "The DFT code, with UPET 0.3.1 and ASE 3.30 for the paths"}, "notes": ["The barrier is the least energy, above the lowest form of one isolated vacancy, at which the hops that were found join into an endless path. The energy to make the vacancy, its binding to other defects, and zero-point motion are left out.", "The potential's own values and the size corrections come from structures that the learned potential PET-MAD relaxed and DFT didn't. The potential was trained on r²SCAN, and has no notion of charge.", "Each energy has its own size correction, for the strain between the defect and its periodic copies, which the potential finds in a cell of 275 atoms. By a sum over point charges, the charge's interaction with its copies makes the barrier too high by about 3.7 eV divided by the static permittivity, which wasn't calculated.", "Fixed settings of the search for hops, unless a run says otherwise: BFGS relaxes the defect's forms to 0.015 eV/Å or for 150 steps, whichever comes first. A band starts with 5 to 9 images between its ends, and has springs of 1 eV/Å² and the improved tangent. FIRE moves it to 0.3 eV/Å or for 25 steps, and then, with its top image climbing and looser limits for the others, to 0.04 eV/Å or for 80 steps. A band that passes a resting place is split there. A top image that hasn't settled is then moved on its own, by BFGS. A hop is given up if its ends relax to other places, if over 0.12 eV/Å is left on its top image, or if an atom jumps over 2.2 Å between images. In a larger cell BFGS relaxes each form and saddle to 0.01 eV/Å or for 110 steps, with a saddle kept from moving along its band. Any band still running 120 minutes into the search is stopped, and so is any relaxation at 180 minutes.", "Fixed settings of DFT's correction of a hop: it takes up to 10 quasi-Newton steps, which start from the potential's force constants and move no atom over 0.2 Å. They end once the next is predicted to change the energy by under 0.02 eV, or 0.06 after the last that is allowed, and that change is added. A saddle whose first forces reach 0.15 eV/Å (rms) is also tested by a step off it, if any step is left.", "The remaining notes are on the crystal's structure and ground state.", "The gap in r²SCAN is typically 20 to 30% too narrow, by our tests."], "caution": "Some of these results are doubtful; see the notes after them.", "structure": {"cell": {"a": 6.758, "b": 8.831, "c": 4.727, "beta": 102.09}, "sites": [["Lu", "4g", 0, 0.3076, 0], ["Si", "4i", 0.22, 0, 0.4113], ["O", "2c", 0, 0, 0.5], ["O", "4i", 0.3846, 0, 0.7153], ["O", "8j", 0.2362, 0.1515, 0.2197]], "relaxed_in": "r²SCAN", "starting_structure": "a measured one from the Crystallography Open Database"}, "values": {"barrier_eV": 1.48, "path_crosses_the_crystal": "along c", "hops_calculated_in_DFT": [{"between": "two Lu sites", "length_Å": 4.73, "direction": "along c", "saddle_above_the_lowest_form_eV": 1.48}], "neighbours_of_the_moving_ion": {"at_the_limiting_saddle": "7 O at 2.23 to 2.58 Å and 4 Si at 2.89 to 3.08 Å", "nearest_other_atom_there": "O at 2.90 Å", "nearest_O_there_had_they_not_moved": "1.88 to 2.79 Å", "nearest_O_when_it_is_on_its_lattice_site": "6 at 2.20 to 2.27 Å"}, "size_correction_in_the_barrier_eV": -0.2, "by_the_learned_potential_alone": {"barrier_eV": 1.35, "energies_along_the_limiting_hop_without_size_correction_eV": [0.0, 0.26, 1.28, 1.55, 1.55, 1.52, 1.55, 1.48, 1.22, 0.29, 0.0], "limiting_hop_bows_by_Å": 0.3}}, "ground_state": {"method": "r²SCAN", "program": "dft", "energy_above_hull_meV_per_atom": 0, "magnetic_order": "none"}, "notes_on_the_results": {"notes": ["The supercell has 55 atoms and repeats every 8.8 Å, with the crystal's lattice held. The vacancy is made by removing Lu³⁺, against a uniform background charge, so no polaron goes with it. A real vacancy may take a lower charge than that.", "On the potential's vacancy and saddle, r²SCAN found forces of 0.58 eV/Å (rms). Relaxing them in r²SCAN moved atoms by up to 0.14 Å. That took 2 steps for the vacancy and 4 steps for the saddle.", "By the potential alone, on structures that it relaxed and with its size corrections, joining hops into one network in the ac plane takes 0.84 eV more than its own easiest path.", "Joining hops into one network in all three directions takes 3.34 eV without a size correction, by a calculation that rests partly on structures which only the potential PET-OMat relaxed.", "In the supercell the potential has 1.55 eV for the saddle that limits its own easiest path, and on the same structures, with no atom moved, a second potential, PET-OMat, has 1.33 eV.", "The search follows a limited number of forms and hops, and can miss a lower path. Of 7 candidate hops, 5 were followed to a saddle."]}, "run_times": {"this_property": ["The learned potential PET-MAD, relaxations and nudged elastic bands for a vacancy's hops (54 atoms, at least 5 paths, minima and saddles relaxed again with 274 atoms): 15 min on 16 vCPUs (AMD EPYC).", "The learned potential PET-MAD, finite-difference Hessian to precondition DFT's steps, 2 runs (54 atoms): 34 to 36 s each on 4 vCPUs (Intel Xeon).", "r²SCAN single point, 9 runs (54 atoms, 1 k-point, charged cell): 8 to 14 s each on 4 vCPUs (AMD EPYC), summing to 1.7 min.", "Together these used 4.3 vCPU-hours."]}}